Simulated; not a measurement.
{"formula": "NbW4Si10", "space_group": "I4/mmm", "property": "plasma frequency and Fermi velocity", "method": {"name": "r²SCAN", "program": "The DFT code and BoltzTraP2 26.3.1", "known_error": "In our tests on 28 metals, its plasma frequencies missed the measured ones by 13% in the median and were mostly too high, most of all in the magnets Fe and FeSn, at 1.7 and 2.6 times the measured."}, "notes": ["BoltzTraP2 interpolated the bands from 1697 irreducible k-points. The sums over the Fermi surface are at 300 K, without spin–orbit coupling. The plasma frequency is Drude's, unscreened. All electrons are taken to have one mean free path λ, which isn't calculated. Correlations that make electrons heavier are left out."], "structure": {"cell": {"a": 3.219, "c": 39.461}, "sites": [["Nb", "2a", 0, 0, 0], ["W", "4e", 0, 0, 0.2006], ["W", "4e", 0, 0, 0.3982], ["Si", "4e", 0, 0, 0.0683], ["Si", "4e", 0, 0, 0.1341], ["Si", "4e", 0, 0, 0.2668], ["Si", "4e", 0, 0, 0.3322], ["Si", "4e", 0, 0, 0.4652]], "relaxed_in": "r²SCAN", "starting_structure": "a calculated one, made by putting other elements into a structure from the Materials Project or the Crystallography Open Database and relaxing it with the learned potential PET-OMat"}, "values": {"plasma_frequency_eV": 3.0, "rms_fermi_velocity_1e5_m_per_s": 5.73, "resistivity_times_mean_free_path_1e-16_ohm_m2": 32.4, "lowest_plasma_frequency_eV": 2.17, "highest_plasma_frequency_eV": 3.34, "resistivity_times_mean_free_path_along_best_axis_1e-16_ohm_m2": 26.0, "resistivity_times_mean_free_path_along_worst_axis_1e-16_ohm_m2": 63.4}, "ground_state": {"method": "r²SCAN", "program": "dft", "energy_above_hull_meV_per_atom": 20, "magnetic_order": "none"}, "notes_on_the_results": {"notes": ["The plasma frequency is 3.34 eV in the ab plane and 2.17 along c, with a root mean square of 3.00. On their own k-mesh, these sums have 0.14 states per eV and atom at the Fermi level.", "The resistivity times λ is 26.0 × 10⁻¹⁶ Ω m² in the ab plane and 63.4 along c, with a harmonic mean of 32.4."]}, "run_times": {"this_property": ["r²SCAN single point with band energies, 10 runs (15 atoms, 225 k-points): from 8 s (bands at 51 k-points) to 33 s (bands at 714 k-points) on 16 vCPUs (AMD EPYC), summing to 3.3 min.", "BoltzTraP2, band interpolation and Boltzmann transport, 5 runs (15 atoms, 7 bands): from 4 s (117 irreducible k-points) to 30 s (1,697 irreducible k-points) on 4 vCPUs (Intel Xeon), summing to 53 s.", "Together these used 57 vCPU-minutes."]}}